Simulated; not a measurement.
{"formula": "RaPb4Se5", "space_group": "Immm", "property": "spin–orbit splittings at the band edges", "method": {"name": "r²SCAN with spin–orbit coupling", "program": "dft", "known_error": "In our tests on 11 semiconductors with no atom heavier than tellurium, r²SCAN's split-off energies were typically 5% under the measured ones (in Carrier and Wei, arXiv:cond-mat/0403409), while its gaps are usually too narrow, and its spin splittings have had only one test against measurement (Sakano et al., arXiv:1205.3005)."}, "notes": ["The bands, and so the gap, were made self-consistent with spin–orbit coupling, with no atom moved.", "The crystal has an inversion, which with time reversal keeps every level twofold, so no band's spins are split.", "Coordinates of k are in the reciprocal axes of the conventional cell.", "The remaining notes are on the crystal's structure and ground state.", "Nearly all the compounds of Ra from which the hull is built are copies of like elements' compounds, so a missing competing phase is likelier than usual.", "Without spin–orbit coupling, the gap in r²SCAN+rVV10 of a compound of Pb, Bi or Po can be far wider than the real one, as it is in PbTe and Bi₂Te₃.", "With spin–orbit coupling a gap in r²SCAN+rVV10 is usually too narrow, so it needn't be nearer the real one than the gap without."], "values": {"r²SCAN_gap_without_the_coupling_eV": 1.31, "r²SCAN_gap_with_the_coupling_eV": 0.63, "valence_top_at": "zone-boundary point k = (0.5, 0.5, 0.5)", "conduction_bottom_at": "near k = (0, 0.43, 0)", "valence_spin_splitting_meV": 0, "valence_spin_splitting_coefficient_α_eV_Å": 0, "conduction_spin_splitting_meV": 0, "conduction_spin_splitting_coefficient_α_eV_Å": 0}, "structure": {"cell": {"a": 4.417, "b": 6.303, "c": 22.273}, "sites": [["Ra", "2a", 0, 0, 0], ["Pb", "4i", 0, 0, 0.2035], ["Pb", "4i", 0, 0, 0.3971], ["Se", "2d", 0.5, 0, 0.5], ["Se", "4j", 0.5, 0, 0.1106], ["Se", "4j", 0.5, 0, 0.3031]], "relaxed_in": "r²SCAN+rVV10", "starting_structure": "a guess, made by putting other elements into another crystal's structure, with its cell estimated from like compounds, by learned potentials and a fit to DFT's volumes"}, "ground_state": {"method": "r²SCAN+rVV10", "program": "dft", "energy_above_hull_meV_per_atom": 28, "magnetic_order": "none"}, "notes_on_the_results": {"notes": ["Without the coupling, neither edge is a threefold level that lies clear of the other bands, so no split-off energy is given."]}, "run_times": {"this_property": ["r²SCAN single point, 2 runs (10 atoms): 21 s (25 k-points) and 58 s (120 k-points) on 4 vCPUs (Intel Xeon).", "r²SCAN single point with band energies, 4 runs (10 atoms, 25 k-points): from 25 s (bands at 11 k-points) to 51 s (bands at 52 k-points) on 4 vCPUs (Intel Xeon), summing to 2.4 min.", "r²SCAN+SOC single point with band energies (10 atoms, 25 k-points, with a search for the band edges over many further k-points): 5.2 min on 16 vCPUs (Intel Xeon).", "Together these used 98 vCPU-minutes."]}}